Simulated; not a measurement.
{"formula": "Cu6OF11", "space_group": "P1", "property": "effective masses", "method": {"name": "r²SCAN without spin–orbit coupling or phonons, as the bare bands' conductivity masses, averaged over each edge's carriers at 300 K", "program": "The DFT code and BoltzTraP2 26.3.1", "known_error": "We have no test on magnets or on bands as narrow as its electrons' and holes', whose masses depend strongly on the functional, and whose real carriers often hop as small polarons."}, "notes": ["A carrier's mass is the harmonic mean over directions.", "The distance to the next band is the least at one k-point, among the states within 0.1 eV of the edge.", "The moments are held in their order, which a real crystal may have lost at 300 K. Another order, even of nearly the same energy, can halve or double a heavy mass.", "Values are capped at 50 mₑ. A heavier mass is only rough, and the interpolation's noise can make it far too light.", "The calculated cell is nearly 6 copies of a smaller one. That folds the bands, so the next band can be the same one, brought from another wavevector.", "The remaining notes are on the crystal's structure and ground state.", "r²SCAN can choose the wrong magnetic order, or give one to a crystal that really has none."], "caution": "Some of these results are doubtful; see the notes after them.", "values": {"electron_mass_mₑ": 3.2, "electron_masses_by_direction_mₑ": {"at 5° from a": 1.3, "at 5° from the normal to the ac plane": 6.1, "along c": "over 50"}, "electron_density_of_states_mass_mₑ": 3.9, "effective_density_of_conduction_states_at_300_K_per_cm3": 1.9e+20, "distance_to_the_next_conduction_band_of_its_spin_eV": 0.35, "hole_mass_mₑ": 7.0, "hole_masses_by_direction_mₑ": {"at 22° from [110]": 3.3, "at 2° from [1−10]": 8.0, "along c": "over 50"}, "hole_density_of_states_mass_mₑ": 5.7, "effective_density_of_valence_states_at_300_K_per_cm3": 3.4e+20, "distance_to_the_next_valence_band_of_its_spin_eV": 0.04}, "structure": {"cell": {"a": 3.2, "b": 4.571, "c": 13.791, "alpha": 88.78, "beta": 89.32, "gamma": 84.12}, "sites": [["Cu", "1a", 0, 0, 0], ["Cu", "1a", 0.0083, 0.0267, 0.6598], ["Cu", "1a", 0.4614, 0.4699, 0.5067], ["Cu", "1a", 0.4932, 0.4896, 0.1688], ["Cu", "1a", 0.5101, 0.5096, 0.8312], ["Cu", "1a", 0.9861, 0.9791, 0.3376], ["O", "1a", 0.4981, 0.2209, 0.6119], ["F", "1a", 0.0144, 0.7207, 0.568], ["F", "1a", 0.0328, 0.7004, 0.2357], ["F", "1a", 0.0506, 0.722, 0.898], ["F", "1a", 0.4416, 0.7569, 0.4033], ["F", "1a", 0.4544, 0.7809, 0.0671], ["F", "1a", 0.4876, 0.8046, 0.7309], ["F", "1a", 0.5318, 0.1977, 0.2702], ["F", "1a", 0.5442, 0.2195, 0.9334], ["F", "1a", 0.9333, 0.2601, 0.4388], ["F", "1a", 0.9527, 0.2787, 0.1016], ["F", "1a", 0.9715, 0.2951, 0.7677]], "relaxed_in": "r²SCAN", "starting_structure": "a calculated one from the Materials Project"}, "ground_state": {"method": "r²SCAN", "program": "dft", "energy_above_hull_meV_per_atom": 39, "magnetic_order": "antiferromagnetic"}, "notes_on_the_results": {"notes": ["Electrons: 1.29 mₑ at 5° from a, 6.11 at 5° from the normal to the ac plane and 11000 along c, with a harmonic mean of 3.19. Their density-of-states mass, with all bands and valleys, is 3.86 mₑ. At the edge's own wavevector, the next band of its spin lies 0.69 eV higher. Among the states within 0.1 eV of the edge, that vertical distance falls to about 0.35 eV.", "Holes: 3.32 mₑ at 22° from [110], 7.95 at 2° from [1−10] and 590 along c, with a harmonic mean of 7.00. Their density-of-states mass, with all bands and valleys, is 5.71 mₑ. At the edge's own wavevector, the next band of its spin lies 0.12 eV lower. Among the states within 0.1 eV of the edge, that vertical distance falls to about 0.04 eV.", "The gap of these bands, 0.18 eV, is well under HSE06's, 1.95, but HSE06 can overstate the gaps of such compounds, so either may be the nearer.", "The real crystal may be a metal, without these band edges.", "The remaining notes are on the crystal's structure and ground state.", "Without a U, the gap in r²SCAN of a compound with moments on an open d shell can be several times too narrow."]}, "run_times": {"this_property": ["r²SCAN single point with band energies, 8 runs (36 atoms, 112 k-points, spin-polarised): from 2.4 min (bands at 82 k-points) to 4.0 min (bands at 160 k-points) on 16 vCPUs (AMD EPYC), summing to 28 min.", "BoltzTraP2, band interpolation and Boltzmann transport (36 atoms, 16 bands, 575 irreducible k-points): 15 s on 4 vCPUs (AMD EPYC).", "Together these used 7.6 vCPU-hours."]}}